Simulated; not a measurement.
{"formula": "LaNi2Si2", "space_group": "I4/mmm", "property": "vacancy", "of": {"defect": "Ni vacancy", "charge": 0}, "method": {"name": "r²SCAN supercell, relaxed in a fixed cell", "program": "dft", "known_error": "In 25 pure metals the vacancy's energy was 0.3 eV from the measured one on average and up to 1.1 eV off; no alloy or metallic compound was checked, and of magnetic compounds only two oxides, whose O vacancies were 0.3 and 0.9 eV too high."}, "notes": ["It is in a supercell of 60 atoms that repeats every 10.0 Å.", "In the compound the chemical potential of Ni is at most its element's, and wherever it is lower, the vacancy costs less by as much."], "values": {"formation_energy_with_its_atom_put_in_its_element_eV": 1.63, "the_same_with_no_atom_moved_eV": 1.71, "element_as": "ferromagnetic fcc Ni (space group Fm-3m)", "change_of_net_moment_muB": 0.0}, "structure": {"cell": {"a": 4.097, "c": 9.703}, "sites": [["La", "2a", 0, 0, 0], ["Ni", "4d", 0, 0.5, 0.25], ["Si", "4e", 0, 0, 0.3647]], "relaxed_in": "r²SCAN", "starting_structure": "a calculated one from the Materials Project"}, "ground_state": {"method": "r²SCAN", "program": "dft", "energy_above_hull_meV_per_atom": 0, "magnetic_order": "none"}, "notes_on_the_results": {"notes": ["Relaxing moves the nearest atoms: 4 Si by 0.03 Å outwards.", "A learned potential (PET-OMat) gave DFT its first guess, and found no other low minimum by pushing the atoms around this vacancy."]}, "run_times": {"this_property": ["The learned potential PET-OMat, relaxations of a supercell with a vacancy (59 atoms, 1 defect position): 26 s on 16 vCPUs (AMD EPYC).", "r²SCAN relaxation in a fixed cell, 2 runs (24 k-points): 48 s (60 atoms, 4 steps) and 52 s (59 atoms, 5 steps) on 16 vCPUs (AMD EPYC).", "r²SCAN single point, 4 runs (59 atoms): from 38 s (24 k-points) to 3.0 min (150 k-points) on 16 vCPUs (AMD EPYC), summing to 6.3 min.", "r²SCAN single point, 2 runs (5 atoms): 9 s (288 k-points) and 28 s (1,800 k-points) on 4 vCPUs (AMD EPYC).", "Together these used 2.3 vCPU-hours.", "Its runs, timed or not, include those on the perfect crystal, but not any shared ones behind its element's energy."]}}